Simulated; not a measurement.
{"formula": "YNiGe3", "space_group": "Cmmm", "property": "Bader charges", "method": {"name": "r²SCAN, with Bader's analysis of the density", "program": "our DFT code", "known_error": "In our tests on over 100 crystals, our DFT code's and VASP's mean charges of an element differed by 0.01 e in the median, and by about 0.3 e at most, in perchlorates, where our DFT code's match a calculation with all the electrons."}, "notes": ["Sites are numbered by element in the order of the structure's list, and are given only where an element's atoms differ by 0.05 e or more.", "A Bader charge is not an oxidation state: in a salt it's usually smaller, and in an alloy it also counts how the atoms share the space.", "Our own script averages the atoms' charges, and gives any maximum of the density on a bond between two like atoms of a non-metal or metalloid to those atoms.", "Electrons between the atoms, as in an electride, count as an atom's unless the density has a maximum there."], "values": {"mean_charges_e": {"Y": 1.68, "Ni": -0.55, "Ge": -0.38}, "charges_of_unlike_sites_e": {"Ge1": -0.12, "Ge2": -0.11, "Ge3": -0.9}, "mean_basin_volumes_Å3": {"Y": 15.5, "Ni": 14.3, "Ge": 19.8}}, "structure": {"cell": {"a": 4.073, "b": 21.48, "c": 4.082}, "sites": [["Y", "4i", 0, 0.1685, 0], ["Ni", "4j", 0, 0.39, 0.5], ["Ge", "4i", 0, 0.4428, 0], ["Ge", "4j", 0, 0.0574, 0.5], ["Ge", "4j", 0, 0.2837, 0.5]], "relaxed_in": "r²SCAN", "starting_structure": "a calculated one from the Materials Project"}, "ground_state": {"method": "r²SCAN", "program": "our DFT code", "energy_above_hull_meV_per_atom": 0, "magnetic_order": "none"}, "run_times": {"this_property": ["Our DFT code, r²SCAN single point with Bader charges (10 atoms, 560 k-points): 45 s on 4 vCPUs (AMD EPYC)."]}}